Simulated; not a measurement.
{"formula": "ZrS3", "space_group": "P2_1/m", "property": "the optical frequencies, with the atoms that move in each", "method": {"name": "lattice dynamics at Γ, starting from the crystal as relaxed in BEEF-vdW", "program": "VASP 6.6.1", "run_in": "BEEF-vdW", "as_run": ["VASP calculated the vibrations at Γ from displacements in BEEF-vdW, for the relaxed crystal."], "in_general": "The harmonic frequencies at the zone centre of the primitive cell are calculated in the ground state's own method and magnetic order, for a metal or an insulator. They leave out the longitudinal shift, anharmonicity and the rest of the zone, so they can't show that a crystal is stable. Against 15 or more crystals' measurements, r²SCAN's and HSE06's highest frequency was typically 2 or 3% off, more if soft. Our DFT code gives the force constants, or VASP the forces on displaced atoms, from which our own scripts take them. The scripts impose the crystal's symmetry and the acoustic sum rule, and find the modes."}, "notes": ["VASP calculated the vibrations at Γ from displacements in BEEF-vdW, for the relaxed crystal."], "structure": {"cell": {"a": 5.232, "b": 3.656, "c": 9.466, "beta": 97.17}, "sites": [["Zr", "2e", 0.2163, 0.25, 0.3526], ["S", "2e", 0.0208, 0.25, 0.8149], ["S", "2e", 0.6246, 0.25, 0.8163], ["S", "2e", 0.7381, 0.25, 0.4482]], "relaxed_in": "BEEF-vdW", "starting_structure": "a calculated one from the Materials Project"}, "values": {"lowest_optical_vibration_at_Γ_in_cm⁻¹": 72, "highest_vibration_at_Γ_without_the_longitudinal_shift_in_cm⁻¹": 526}, "notes_on_the_results": {"notes": ["Optical vibrations at Γ in cm⁻¹, each with the element that has the largest share of its kinetic energy: 72 (74% S), 89 (54% Zr), 94 (90% S), 110 (56% S), 130 (100% S), 134 (100% S), 137 (50% Zr), 208 (99% S), 217 (98% S), 220 (66% S), 224 (88% S), 225 (50% Zr), 264 (77% S), 267 (77% S), 271 (73% S), 281 (60% S), 295 (94% S), 305 (79% S), 337 (72% S), 523 (99% S), 526 (99% S). In a polar crystal these are the transverse frequencies.", "Each element's frequency in cm⁻¹, if one of its atoms moved in every primitive cell, all in step, with the other atoms held, as a root mean square over sites and directions: Zr 190 and S 263. That leaves out the forces between an atom and its own copies, the nearest 3.7 Å away, so an atom that moved alone could be far faster. The root mean square of all the frequencies at Γ, with the three acoustic ones as zero, is 247 cm⁻¹."]}, "run_times": {"this_calculation": ["VASP, BEEF-vdW forces in one displaced cell for Γ phonons, 16 runs (8 atoms, 126 k-points): 83 s to 3.3 min each on 16 vCPUs, summing to 31 min."]}}